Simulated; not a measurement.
{"material": "Be₅Au on InGaAs₂(110)", "family": "metallic compounds on III–V and II–VI semiconductors", "design": {"semiconductor": "InGaAs2", "face": "(110)", "contact": "Be5Au"}, "name": "Be₅Au on InGaAs₂(110)", "semiconductor": "InGaAs2", "semiconductor_face": "(110)", "contact": "Be5Au", "contact_structure": "relaxed from COD 1510596", "contact_space_group": "F-43m", "spin": "none, so any magnetic order is left out", "terminating_element": null, "segregated_element": null, "method": "Periodic cells of alternating semiconductor and contact, each with two interfaces and its own orientation of the contact, which takes the strain. The learned potential PET-MAD chose each cell's endings and arrangement. Our DFT code then relaxed all but the semiconductor's middle in r²SCAN (PAW, 480 eV). A barrier joins r²SCAN's Fermi level to the bulk's HSE06 band edges through the electrostatic potential in that middle, with spin–orbit coupling in the valence edge. It and the interface energy are means of the cell's two interfaces. The interface energy is against the bulk semiconductor and the strained contact, whose strain energy is the learned potential's, at the chemical potentials given, which are in the middle of any range that is left free, and against the pure element for any added atoms. That with no reservoir has each cell at the potentials that favour it least, of those that the two crystals allow with the difference between the two mixed elements held as given. A relaxation has settled once its forces are under 0.12 eV/Å and the next step promises under 0.03 eV, or once they are under 0.35 eV/Å and two steps have gained under 0.03 eV.", "check_against_measurements": {"summary": "This method failed its comparison with measurements on such contacts. Against 47 published barriers of cleanly laid contacts on III–V crystals, nearly all pure metals and two on an antimony-covered face, it was 0.30 eV off (root mean square), and 0.19 eV too low on average. The difference between two contacts on one crystal was 0.22 eV off, which is worse than the 0.17 eV of predicting none, though the difference between two semiconductors under one metal did beat that. These compounds, the ordered alloys and interface energies are unchecked. So these values are this method's, and aren't known to be a real contact's.", "properties": {}}, "notes": ["arsenic's chemical potential is against its layers as r²SCAN relaxed them, which lie much further apart than in grey arsenic", "every interface is clean and at 0 K; the search lets the outer 3 to 4 Å of each crystal mix, which for a reactive metal can take up most or all of the contact, as that may be only 11 Å thick", "the search is short and can miss the lowest arrangement, and the barriers have no image lowering or band bending", "the k-mesh is shifted to leave out the zone's centre, so states at a band's very edge aren't sampled; a negative barrier means that the Fermi level lies in the band, and its size is rough", "VASP supplied the band edges' small steps from the k-mesh to the true extrema, and the spin–orbit shift", "the two mixed elements' chemical potentials differ as the energies of formation of InAs and GaAs do, or as nearly as the contact allows", "InGaAs₂ is an ordered crystal, which stands for the alloy with equal parts"], "caution": "Some of these results are doubtful; see the notes after them.", "electron_barrier_eV": -0.05, "hole_barrier_eV": 0.57, "hse06_band_gap_eV": 0.52, "interface_energy_J_per_m2": 0.89, "interface_energy_with_no_reservoir_J_per_m2": 1.01, "values_are": "means over the cells", "cells_without_a_result": 0, "barrier_standard_error_eV": 0.13, "barrier_standard_error_is": "from the difference between a cell's two interfaces", "chemical_potentials_against_the_elements_eV": {"In": -0.36, "Ga": -0.49, "As": -0.36, "Be": -0.05, "Au": -0.27}, "cells": [{"contact_face": "(100)", "contact_strains_percent": [2.2, -2.9], "area_angstrom2": 73.8, "formula": "As40Au20Be88Ga18In21", "electron_barrier_eV": -0.17, "hole_barrier_eV": 0.69, "interface_energy_J_per_m2": 1.02, "rough_electron_barriers_at_the_semiconductors_upper_and_lower_faces_from_the_field_in_its_middle_eV": [-0.12, -0.23], "k_mesh": [4, 2, 1], "largest_force_eV_per_angstrom": 0.072, "relaxation_settled": true, "thickest_mixed_layer_angstrom": 0.0, "contact_atoms": 108, "contact_atoms_over_3.6_angstrom_from_the_semiconductors": 78, "structure_from_the_learned_potential": {"lattice_angstrom": [[0.0, 5.92, 0.0], [-12.462, 0.0, 0.0], [0.827, -2.892, 41.99]], "species": ["Be", "Be", "Be", "Be", "Be", "Be", "Be", "Be", "Be", "Be", "Be", "Be", "Be", "Be", "Be", "Be", "Be", "Be", "Be", "Be", "Au", "Au", "Au", "Au", "Be", "Be", "Be", "Be", "As", "In", "As", "In", "As", "As", "In", "As", "Ga", "Ga", "Ga", "As", "As", "As", "As", "As", "In", "In", "In", "Ga", "Ga", "Ga", "As", "As", "As", "As", "In", "As", "In", "As", "In", "Ga", "As", "Ga", "As", "Ga", "As", "As", "In", "As", "In", "As", "In", "Ga", "As", "Ga", "As", "Ga", "As", "As", "In", "As", "In", "As", "In", "Ga", "As", "Ga", "As", "Ga", "As", "As", "As", "As", "In", "In", "In", "Ga", "Ga", "As", "Ga", "As", "As", "As", "In", "As", "As", "In", "In", "Be", "Be", "Be", "Be", "Au", "Au", "Au", "Au", "Be", "Be", "Be", "Be", "Be", "Be", "Be", "Be", "Be", "Be", "Be", "Be", "Be", "Be", "Be", "Be", "Be", "Be", "Be", "Be", "Au", "Au", "Au", "Au", "Be", "Be", "Be", "Be", "Be", "Be", "Be", "Be", "Be", "Be", "Be", "Be", "Be", "Be", "Be", "Be", "Be", "Be", "Be", "Be", "Au", "Au", "Au", "Au", "Be", "Be", "Be", "Be", "Be", "Be", "Be", "Be", "Be", "Be", "Be", "Be", "Be", "Be", "Be", "Be", "Be", "Be", "Be", "Be", "Au", "Au", "Au", "Au"], "cartesian_positions_angstrom": [[-3.396, 2.776, -18.389], [-4.979, 1.297, -18.351], [-1.843, 4.267, -18.353], [-0.282, 5.761, -18.34], [-9.62, 2.775, -18.323], [-11.193, 1.322, -18.325], [-8.064, 4.243, -18.288], [-6.55, 5.746, -18.284], [-2.711, 0.511, -17.708], [-11.942, 3.55, -17.579], [-5.698, 3.527, -17.544], [-8.818, 0.545, -17.526], [-3.396, 4.285, -16.838], [-4.956, 5.722, -16.804], [-1.863, 2.786, -16.797], [-9.611, 4.28, -16.752], [-11.148, 5.745, -16.76], [-8.103, 2.686, -16.659], [-0.216, 1.387, -16.686], [-6.462, 1.324, -16.608], [-4.187, 2.033, -16.215], [-1.034, 4.965, -16.213], [-7.24, 4.963, -16.132], [-10.382, 2.021, -16.148], [-11.343, 4.129, -15.375], [-4.965, 4.212, -15.348], [-9.475, 5.897, -15.244], [-3.392, 5.745, -15.192], [-1.807, 1.383, -15.07], [-6.508, 2.49, -14.187], [-8.427, 4.682, -13.632], [-10.256, 2.694, -13.527], [-12.37, 4.52, -13.458], [-4.121, 4.57, -13.376], [-2.009, 3.083, -13.06], [-6.273, 1.463, -11.654], [-8.222, 5.88, -11.465], [-12.397, 5.913, -11.385], [-4.252, 5.972, -11.387], [-10.311, 1.309, -11.368], [-2.076, 1.266, -11.248], [-8.278, 4.566, -9.374], [-4.182, 4.566, -9.342], [-12.451, 4.536, -9.326], [-6.236, 2.952, -9.443], [-10.356, 2.981, -9.332], [-2.091, 2.977, -9.257], [-8.287, 5.921, -7.273], [-4.18, 5.917, -7.26], [-12.449, 5.925, -7.26], [-6.231, 1.388, -7.32], [-10.368, 1.361, -7.274], [-2.084, 1.342, -7.233], [-8.308, 4.557, -5.193], [-10.385, 2.96, -5.193], [-4.154, 4.557, -5.193], [-6.231, 2.96, -5.193], [-12.462, 4.557, -5.193], [-2.077, 2.96, -5.193], [-8.308, 0.0, -3.116], [-10.385, 1.363, -3.116], [-4.154, 0.0, -3.116], [-6.231, 1.363, -3.116], [-12.462, 0.0, -3.116], [-2.077, 1.363, -3.116], [-8.308, 4.557, -1.038], [-10.385, 2.96, -1.038], [-4.154, 4.557, -1.038], [-6.231, 2.96, -1.038], [-12.462, 4.557, -1.038], [-2.077, 2.96, -1.038], [-8.308, 0.0, 1.038], [-10.385, 1.363, 1.038], [-4.154, 0.0, 1.038], [-6.231, 1.363, 1.038], [-12.462, 0.0, 1.038], [-2.077, 1.363, 1.038], [-8.308, 4.557, 3.116], [-10.385, 2.96, 3.116], [-4.154, 4.557, 3.116], [-6.231, 2.96, 3.116], [-12.462, 4.557, 3.116], [-2.077, 2.96, 3.116], [-8.308, 0.0, 5.193], [-10.385, 1.363, 5.193], [-4.154, 0.0, 5.193], [-6.231, 1.363, 5.193], [-12.462, 0.0, 5.193], [-2.077, 1.363, 5.193], [-12.453, 4.548, 7.226], [-8.325, 4.54, 7.253], [-4.152, 4.534, 7.263], [-6.226, 2.96, 7.261], [-10.392, 2.953, 7.294], [-2.084, 2.946, 7.297], [-12.403, 5.962, 9.227], [-8.399, 5.908, 9.291], [-6.233, 1.224, 9.256], [-4.119, 5.792, 9.39], [-2.078, 1.276, 9.341], [-10.375, 1.463, 9.494], [-0.225, 4.584, 11.182], [-6.427, 2.704, 11.319], [-8.256, 4.693, 11.41], [-4.048, 4.29, 11.416], [-1.951, 2.587, 11.59], [-10.241, 2.608, 11.96], [-1.005, 5.861, 12.907], [-7.343, 5.961, 13.021], [-11.819, 4.299, 13.113], [-5.481, 4.181, 13.125], [-0.314, 2.081, 13.837], [-3.323, 5.127, 13.859], [-9.585, 5.068, 13.898], [-6.469, 2.075, 13.923], [-10.429, 1.422, 14.33], [-8.752, 2.756, 14.387], [-2.56, 2.828, 14.442], [-4.175, 1.434, 14.453], [-5.687, 5.8, 14.498], [-7.226, 4.338, 14.506], [-1.033, 4.37, 14.517], [-11.93, 5.822, 14.517], [-1.862, 0.636, 15.175], [-8.009, 0.597, 15.277], [-11.222, 3.632, 15.27], [-4.852, 3.55, 15.295], [-10.346, 5.841, 16.01], [-2.588, 4.335, 16.028], [-4.128, 5.812, 16.032], [-11.907, 1.408, 16.021], [-8.804, 4.318, 16.028], [-1.033, 2.864, 16.05], [-7.261, 2.828, 16.064], [-5.687, 1.356, 16.087], [-3.354, 2.11, 16.807], [-0.234, 5.091, 16.8], [-9.589, 2.117, 16.751], [-6.478, 5.057, 16.819], [-11.928, 2.855, 17.559], [-8.81, 5.808, 17.557], [-5.698, 2.839, 17.59], [-2.578, 5.808, 17.564], [-1.018, 1.384, 17.564], [-10.366, 4.344, 17.552], [-7.25, 1.371, 17.593], [-4.138, 4.334, 17.565], [-1.785, 3.584, 18.285], [-11.125, 0.643, 18.275], [-8.028, 3.58, 18.273], [-4.91, 0.632, 18.287], [-11.919, 4.342, 19.086], [-8.816, 1.375, 19.089], [-5.696, 4.335, 19.105], [-2.582, 1.374, 19.086], [-1.018, 5.809, 19.084], [-10.363, 2.847, 19.079], [-7.265, 5.798, 19.108], [-4.136, 2.844, 19.094], [-3.358, 5.07, 19.84], [-0.237, 2.112, 19.846], [-9.589, 5.067, 19.849], [-6.475, 2.108, 19.875], [-11.926, 5.806, 20.612], [-8.809, 2.842, 20.616], [-5.708, 5.804, 20.623], [-2.575, 2.84, 20.597], [-1.016, 4.341, 20.6], [-10.366, 1.38, 20.602], [-7.245, 4.331, 20.63], [-4.144, 1.378, 20.61], [-1.793, 0.62, 21.364], [-11.135, 3.595, 21.407], [-8.022, 0.619, 21.424], [-4.917, 3.597, 21.395], [-11.915, 1.383, 22.128], [-8.806, 4.337, 22.136], [-5.7, 1.37, 22.155], [-2.589, 4.33, 22.106], [-1.01, 2.854, 22.118], [-10.356, 5.811, 22.128], [-7.259, 2.841, 22.167], [-4.146, 5.797, 22.118], [-3.374, 2.101, 22.882], [-0.234, 5.07, 22.933], [-9.589, 2.111, 22.92], [-6.463, 5.064, 22.958]]}, "structure_relaxed_in_r2scan": {"lattice_angstrom": [[0.0, 5.92, 0.0], [-12.462, 0.0, 0.0], [0.852, -2.873, 41.995]], "species": ["Be", "Be", "Be", "Be", "Be", "Be", "Be", "Be", "Be", "Be", "Be", "Be", "Be", "Be", "Be", "Be", "Be", "Be", "Be", "Be", "Au", "Au", "Au", "Au", "Be", "Be", "Be", "Be", "As", "In", "As", "In", "As", "As", "In", "As", "Ga", "Ga", "Ga", "As", "As", "As", "As", "As", "In", "In", "In", "Ga", "Ga", "Ga", "As", "As", "As", "As", "In", "As", "In", "As", "In", "Ga", "As", "Ga", "As", "Ga", "As", "As", "In", "As", "In", "As", "In", "Ga", "As", "Ga", "As", "Ga", "As", "As", "In", "As", "In", "As", "In", "Ga", "As", "Ga", "As", "Ga", "As", "As", "As", "As", "In", "In", "In", "Ga", "Ga", "As", "Ga", "As", "As", "As", "In", "As", "As", "In", "In", "Be", "Be", "Be", "Be", "Au", "Au", "Au", "Au", "Be", "Be", "Be", "Be", "Be", "Be", "Be", "Be", "Be", "Be", "Be", "Be", "Be", "Be", "Be", "Be", "Be", "Be", "Be", "Be", "Au", "Au", "Au", "Au", "Be", "Be", "Be", "Be", "Be", "Be", "Be", "Be", "Be", "Be", "Be", "Be", "Be", "Be", "Be", "Be", "Be", "Be", "Be", "Be", "Au", "Au", "Au", "Au", "Be", "Be", "Be", "Be", "Be", "Be", "Be", "Be", "Be", "Be", "Be", "Be", "Be", "Be", "Be", "Be", "Be", "Be", "Be", "Be", "Au", "Au", "Au", "Au"], "cartesian_positions_angstrom": [[-3.414, 2.754, -18.387], [-4.979, 1.276, -18.335], [-1.843, 4.241, -18.346], [-0.3, 5.743, -18.322], [-9.65, 2.764, -18.312], [-11.196, 1.305, -18.316], [-8.065, 4.232, -18.26], [-6.569, 5.742, -18.28], [-2.774, 0.514, -17.659], [-11.928, 3.53, -17.573], [-5.737, 3.499, -17.515], [-8.831, 0.557, -17.502], [-3.416, 4.261, -16.809], [-4.974, 5.717, -16.776], [-1.893, 2.767, -16.79], [-9.629, 4.263, -16.721], [-11.149, 5.738, -16.731], [-8.13, 2.668, -16.65], [-0.216, 1.368, -16.672], [-6.491, 1.296, -16.606], [-4.212, 2.045, -16.211], [-1.073, 4.932, -16.226], [-7.244, 4.926, -16.136], [-10.424, 2.017, -16.164], [-11.401, 4.089, -15.406], [-4.991, 4.194, -15.336], [-9.469, 5.92, -15.255], [-3.411, 5.729, -15.191], [-1.804, 1.362, -15.069], [-6.521, 2.452, -14.247], [-8.381, 4.735, -13.635], [-10.19, 2.706, -13.562], [-12.314, 4.472, -13.41], [-4.121, 4.554, -13.354], [-2.001, 3.096, -13.077], [-6.243, 1.505, -11.659], [-8.187, 5.917, -11.46], [-12.372, 5.933, -11.397], [-4.237, 5.992, -11.396], [-10.288, 1.331, -11.383], [-2.056, 1.271, -11.26], [-8.269, 4.584, -9.366], [-4.166, 4.584, -9.342], [-12.435, 4.555, -9.327], [-6.222, 2.969, -9.445], [-10.346, 2.992, -9.354], [-2.073, 2.986, -9.28], [-8.284, 5.926, -7.274], [-4.169, 5.922, -7.262], [-12.443, 5.932, -7.263], [-6.225, 1.39, -7.319], [-10.362, 1.373, -7.281], [-2.078, 1.354, -7.239], [-8.308, 4.557, -5.193], [-10.385, 2.96, -5.193], [-4.154, 4.557, -5.193], [-6.231, 2.96, -5.193], [-12.462, 4.557, -5.193], [-2.077, 2.96, -5.193], [-8.308, 0.0, -3.116], [-10.385, 1.363, -3.116], [-4.154, 0.0, -3.116], [-6.231, 1.363, -3.116], [-12.462, 0.0, -3.116], [-2.077, 1.363, -3.116], [-8.308, 4.557, -1.038], [-10.385, 2.96, -1.038], [-4.154, 4.557, -1.038], [-6.231, 2.96, -1.038], [-12.462, 4.557, -1.038], [-2.077, 2.96, -1.038], [-8.308, 0.0, 1.038], [-10.385, 1.363, 1.038], [-4.154, 0.0, 1.038], [-6.231, 1.363, 1.038], [-12.462, 0.0, 1.038], [-2.077, 1.363, 1.038], [-8.308, 4.557, 3.116], [-10.385, 2.96, 3.116], [-4.154, 4.557, 3.116], [-6.231, 2.96, 3.116], [-12.462, 4.557, 3.116], [-2.077, 2.96, 3.116], [-8.308, 0.0, 5.193], [-10.385, 1.363, 5.193], [-4.154, 0.0, 5.193], [-6.231, 1.363, 5.193], [-12.462, 0.0, 5.193], [-2.077, 1.363, 5.193], [-12.463, 4.561, 7.225], [-8.327, 4.562, 7.26], [-4.168, 4.547, 7.265], [-6.236, 2.961, 7.274], [-10.395, 2.974, 7.299], [-2.098, 2.957, 7.304], [-12.41, 5.986, 9.235], [-8.436, 5.954, 9.308], [-6.249, 1.245, 9.271], [-4.132, 5.799, 9.414], [-2.094, 1.28, 9.322], [-10.404, 1.512, 9.507], [-0.245, 4.583, 11.151], [-6.462, 2.707, 11.361], [-8.306, 4.721, 11.423], [-4.05, 4.265, 11.409], [-1.911, 2.585, 11.587], [-10.301, 2.609, 12.008], [-1.007, 5.855, 12.905], [-7.339, 5.971, 13.039], [-11.826, 4.31, 13.11], [-5.44, 4.118, 13.177], [-0.275, 2.093, 13.812], [-3.31, 5.106, 13.844], [-9.589, 5.017, 13.87], [-6.449, 2.066, 13.945], [-10.414, 1.382, 14.305], [-8.726, 2.714, 14.366], [-2.552, 2.804, 14.445], [-4.162, 1.432, 14.432], [-5.68, 5.791, 14.458], [-7.21, 4.322, 14.478], [-1.036, 4.352, 14.465], [-11.945, 5.832, 14.476], [-1.874, 0.661, 15.104], [-7.997, 0.599, 15.254], [-11.24, 3.609, 15.234], [-4.813, 3.516, 15.275], [-10.33, 5.833, 15.963], [-2.589, 4.314, 16.003], [-4.111, 5.795, 15.989], [-11.912, 1.394, 15.997], [-8.82, 4.3, 15.984], [-1.008, 2.851, 16.014], [-7.235, 2.821, 16.048], [-5.693, 1.334, 16.07], [-3.362, 2.087, 16.86], [-0.227, 5.082, 16.787], [-9.584, 2.106, 16.777], [-6.472, 5.044, 16.815], [-11.91, 2.848, 17.523], [-8.8, 5.796, 17.531], [-5.691, 2.83, 17.574], [-2.563, 5.787, 17.541], [-1.021, 1.368, 17.538], [-10.375, 4.34, 17.519], [-7.258, 1.351, 17.559], [-4.138, 4.323, 17.538], [-1.804, 3.585, 18.259], [-11.15, 0.646, 18.284], [-8.025, 3.576, 18.277], [-4.928, 0.617, 18.285], [-11.917, 4.335, 19.072], [-8.799, 1.371, 19.087], [-5.694, 4.332, 19.096], [-2.575, 1.36, 19.087], [-1.012, 5.802, 19.075], [-10.359, 2.844, 19.069], [-7.258, 5.792, 19.096], [-4.133, 2.839, 19.094], [-3.36, 5.06, 19.837], [-0.23, 2.106, 19.84], [-9.591, 5.063, 19.836], [-6.471, 2.102, 19.881], [-11.921, 5.805, 20.614], [-8.8, 2.841, 20.615], [-5.698, 5.8, 20.624], [-2.569, 2.829, 20.606], [-1.014, 4.332, 20.599], [-10.357, 1.375, 20.605], [-7.25, 4.325, 20.619], [-4.145, 1.37, 20.613], [-1.801, 0.617, 21.356], [-11.137, 3.59, 21.39], [-8.031, 0.628, 21.414], [-4.935, 3.589, 21.395], [-11.894, 1.389, 22.148], [-8.787, 4.333, 22.15], [-5.684, 1.382, 22.167], [-2.573, 4.325, 22.118], [-1.01, 2.847, 22.13], [-10.355, 5.813, 22.144], [-7.262, 2.847, 22.188], [-4.153, 5.8, 22.14], [-3.366, 2.092, 22.888], [-0.219, 5.076, 22.918], [-9.584, 2.114, 22.919], [-6.467, 5.076, 22.924]]}}, {"contact_face": "(110)", "contact_strains_percent": [-2.9, -3.6], "area_angstrom2": 49.2, "formula": "As24Au12Be59Ga10In12", "electron_barrier_eV": 0.15, "hole_barrier_eV": 0.37, "interface_energy_J_per_m2": 0.81, "rough_electron_barriers_at_the_semiconductors_upper_and_lower_faces_from_the_field_in_its_middle_eV": [-0.05, 0.34], "k_mesh": [4, 4, 1], "largest_force_eV_per_angstrom": 0.071, "relaxation_settled": true, "thickest_mixed_layer_angstrom": 0.0, "contact_atoms": 71, "contact_atoms_over_3.6_angstrom_from_the_semiconductors": 52, "structure_from_the_learned_potential": {"lattice_angstrom": [[4.154, 5.92, 0.0], [-4.154, 5.92, 0.0], [-0.006, -5.25, 37.53]], "species": ["Be", "Be", "Be", "Be", "Be", "Be", "Au", "Au", "Be", "Be", "Be", "Be", "Be", "Au", "Au", "Be", "Be", "Be", "Be", "Be", "Be", "Be", "Be", "As", "As", "As", "As", "In", "In", "Ga", "Ga", "As", "As", "As", "In", "As", "In", "Ga", "As", "Ga", "As", "As", "In", "As", "In", "Ga", "As", "Ga", "As", "As", "In", "As", "In", "Ga", "As", "Ga", "As", "As", "As", "In", "In", "Ga", "Ga", "As", "As", "As", "As", "In", "In", "Be", "Be", "Be", "Be", "Au", "Au", "Be", "Be", "Be", "Be", "Be", "Be", "Au", "Au", "Be", "Be", "Be", "Be", "Be", "Be", "Be", "Be", "Be", "Be", "Be", "Be", "Au", "Au", "Be", "Be", "Be", "Be", "Be", "Be", "Be", "Be", "Be", "Be", "Au", "Au", "Be", "Be", "Be", "Be", "Be", "Be", "Be", "Be"], "cartesian_positions_angstrom": [[-0.015, 2.437, -15.074], [0.022, 8.357, -15.076], [1.048, 4.705, -15.201], [3.109, 4.703, -15.201], [-3.112, 4.694, -15.173], [-1.038, 4.693, -15.174], [-2.076, 6.94, -15.126], [2.079, 6.952, -15.09], [2.079, 3.223, -14.092], [-2.074, 3.276, -14.018], [-0.012, 0.219, -14.005], [0.015, 6.139, -14.005], [-2.074, 5.37, -13.1], [-0.039, 9.879, -13.053], [0.042, 3.96, -13.052], [2.081, 5.408, -12.988], [-1.02, 7.621, -12.937], [1.022, 1.699, -12.937], [-1.037, 1.768, -12.87], [1.04, 7.687, -12.869], [2.081, 3.253, -11.916], [-0.011, 11.795, -11.478], [0.014, 5.878, -11.481], [2.082, 6.897, -11.073], [-2.073, 6.968, -11.048], [0.034, 10.536, -9.48], [-0.02, 4.617, -9.486], [2.083, 8.927, -9.281], [-2.071, 9.027, -9.142], [0.0, 11.801, -7.311], [0.007, 5.879, -7.312], [2.082, 7.262, -7.256], [-2.072, 7.258, -7.239], [0.0, 10.478, -5.193], [-2.077, 8.88, -5.193], [0.0, 4.557, -5.193], [-2.077, 2.96, -5.193], [-4.154, 5.92, -3.116], [-2.077, 7.283, -3.116], [0.0, 5.92, -3.116], [2.077, 7.283, -3.116], [0.0, 10.478, -1.038], [-2.077, 8.88, -1.038], [0.0, 4.557, -1.038], [-2.077, 2.96, -1.038], [-4.154, 5.92, 1.038], [-2.077, 7.283, 1.038], [0.0, 5.92, 1.038], [2.077, 7.283, 1.038], [0.0, 10.478, 3.116], [-2.077, 8.88, 3.116], [0.0, 4.557, 3.116], [-2.077, 2.96, 3.116], [-4.154, 5.92, 5.193], [-2.077, 7.283, 5.193], [0.0, 5.92, 5.193], [2.077, 7.283, 5.193], [-0.003, 10.481, 7.285], [-0.003, 4.561, 7.286], [-2.081, 8.893, 7.25], [2.073, 8.893, 7.25], [-0.005, 11.846, 9.356], [-0.005, 5.927, 9.356], [2.073, 7.279, 9.329], [-2.081, 7.279, 9.329], [-0.006, 10.49, 11.482], [-0.006, 4.57, 11.482], [2.07, 8.774, 11.454], [-2.084, 8.775, 11.454], [1.036, 5.343, 13.424], [-1.043, 5.344, 13.424], [-3.118, 5.343, 13.424], [3.112, 5.344, 13.424], [2.076, 7.523, 13.793], [-2.078, 7.523, 13.793], [0.0, 8.984, 13.833], [0.0, 3.064, 13.833], [2.076, 3.869, 14.634], [-2.078, 3.869, 14.634], [-0.001, 6.83, 14.693], [-0.0, 0.91, 14.693], [-0.002, 10.581, 15.784], [-0.002, 4.66, 15.784], [1.032, 8.319, 15.844], [1.032, 2.4, 15.844], [-1.036, 2.401, 15.846], [-1.036, 8.321, 15.846], [-2.078, 6.092, 15.82], [2.076, 6.093, 15.822], [2.076, 3.921, 16.898], [-2.078, 3.921, 16.897], [-0.004, 6.845, 16.916], [-0.002, 0.925, 16.916], [-0.001, 9.069, 17.959], [0.001, 3.148, 17.959], [-2.079, 7.616, 18.015], [2.075, 7.616, 18.014], [-1.043, 5.368, 18.001], [3.112, 5.369, 18.002], [-3.118, 5.369, 18.001], [1.036, 5.37, 18.002], [-2.081, 3.894, 19.08], [2.073, 3.894, 19.084], [-0.004, 6.854, 19.112], [0.0, 0.934, 19.112], [-2.078, 6.105, 20.222], [2.076, 6.108, 20.211], [-0.007, 10.574, 20.172], [0.001, 4.654, 20.172], [1.034, 8.328, 20.194], [1.035, 2.408, 20.2], [-1.042, 8.329, 20.201], [-1.042, 2.408, 20.195], [-0.005, 6.868, 21.282], [-0.003, 0.948, 21.282], [-2.08, 3.894, 21.275], [2.074, 3.886, 21.291]]}, "structure_relaxed_in_r2scan": {"lattice_angstrom": [[4.154, 5.92, 0.0], [-4.154, 5.92, 0.0], [-0.007, -5.287, 37.526]], "species": ["Be", "Be", "Be", "Be", "Be", "Be", "Au", "Au", "Be", "Be", "Be", "Be", "Be", "Au", "Au", "Be", "Be", "Be", "Be", "Be", "Be", "Be", "Be", "As", "As", "As", "As", "In", "In", "Ga", "Ga", "As", "As", "As", "In", "As", "In", "Ga", "As", "Ga", "As", "As", "In", "As", "In", "Ga", "As", "Ga", "As", "As", "In", "As", "In", "Ga", "As", "Ga", "As", "As", "As", "In", "In", "Ga", "Ga", "As", "As", "As", "As", "In", "In", "Be", "Be", "Be", "Be", "Au", "Au", "Be", "Be", "Be", "Be", "Be", "Be", "Au", "Au", "Be", "Be", "Be", "Be", "Be", "Be", "Be", "Be", "Be", "Be", "Be", "Be", "Au", "Au", "Be", "Be", "Be", "Be", "Be", "Be", "Be", "Be", "Be", "Be", "Au", "Au", "Be", "Be", "Be", "Be", "Be", "Be", "Be", "Be"], "cartesian_positions_angstrom": [[-0.011, 2.525, -15.138], [0.018, 8.445, -15.138], [1.044, 4.723, -15.204], [3.117, 4.723, -15.204], [-3.115, 4.708, -15.159], [-1.032, 4.708, -15.159], [-2.074, 6.938, -15.14], [2.08, 6.962, -15.123], [2.081, 3.245, -14.135], [-2.073, 3.287, -14.014], [-0.016, 0.232, -14.001], [0.023, 6.152, -14.0], [-2.073, 5.343, -13.085], [-0.038, 9.886, -13.079], [0.045, 3.966, -13.079], [2.081, 5.392, -13.041], [-1.011, 7.647, -12.961], [1.018, 1.726, -12.961], [-1.024, 1.781, -12.858], [1.031, 7.701, -12.856], [2.081, 3.3, -11.957], [-0.024, 11.749, -11.488], [0.032, 5.831, -11.489], [2.081, 6.88, -11.075], [-2.073, 6.976, -11.062], [0.04, 10.525, -9.438], [-0.034, 4.605, -9.438], [2.081, 8.904, -9.265], [-2.074, 9.016, -9.146], [0.003, 11.793, -7.307], [0.001, 5.872, -7.308], [2.079, 7.244, -7.242], [-2.075, 7.257, -7.239], [0.0, 10.478, -5.193], [-2.077, 8.88, -5.193], [0.0, 4.557, -5.193], [-2.077, 2.96, -5.193], [-4.154, 5.92, -3.116], [-2.077, 7.283, -3.116], [0.0, 5.92, -3.116], [2.077, 7.283, -3.116], [0.0, 10.478, -1.038], [-2.077, 8.88, -1.038], [0.0, 4.557, -1.038], [-2.077, 2.96, -1.038], [-4.154, 5.92, 1.038], [-2.077, 7.283, 1.038], [0.0, 5.92, 1.038], [2.077, 7.283, 1.038], [0.0, 10.478, 3.116], [-2.077, 8.88, 3.116], [0.0, 4.557, 3.116], [-2.077, 2.96, 3.116], [-4.154, 5.92, 5.193], [-2.077, 7.283, 5.193], [0.0, 5.92, 5.193], [2.077, 7.283, 5.193], [-0.002, 10.488, 7.29], [-0.002, 4.568, 7.29], [-2.079, 8.883, 7.268], [2.075, 8.883, 7.268], [-0.004, 11.872, 9.362], [-0.002, 5.952, 9.362], [2.074, 7.292, 9.343], [-2.08, 7.29, 9.343], [-0.005, 10.52, 11.493], [-0.002, 4.6, 11.493], [2.074, 8.801, 11.499], [-2.08, 8.797, 11.498], [1.046, 5.358, 13.451], [-1.054, 5.361, 13.446], [-3.108, 5.36, 13.446], [3.1, 5.358, 13.45], [2.075, 7.496, 13.806], [-2.08, 7.496, 13.807], [-0.003, 8.896, 13.822], [-0.003, 2.975, 13.822], [2.074, 3.829, 14.592], [-2.08, 3.83, 14.588], [-0.003, 6.833, 14.688], [-0.003, 0.913, 14.688], [-0.002, 10.556, 15.757], [-0.004, 4.636, 15.757], [1.03, 8.304, 15.804], [1.031, 2.386, 15.804], [-1.036, 2.384, 15.805], [-1.037, 8.306, 15.804], [-2.08, 6.085, 15.785], [2.074, 6.086, 15.781], [2.074, 3.914, 16.871], [-2.08, 3.914, 16.869], [-0.004, 6.838, 16.908], [-0.003, 0.918, 16.908], [-0.004, 9.099, 17.916], [-0.002, 3.179, 17.916], [-2.08, 7.618, 17.994], [2.074, 7.616, 17.984], [-1.039, 5.371, 17.96], [3.115, 5.371, 17.968], [-3.122, 5.371, 17.961], [1.033, 5.371, 17.968], [-2.08, 3.886, 19.054], [2.074, 3.892, 19.066], [-0.005, 6.851, 19.085], [-0.001, 0.931, 19.085], [-2.081, 6.145, 20.256], [2.074, 6.141, 20.224], [-0.008, 10.575, 20.15], [0.002, 4.655, 20.15], [1.039, 8.33, 20.179], [1.039, 2.412, 20.19], [-1.045, 8.332, 20.19], [-1.046, 2.41, 20.179], [-0.0, 6.861, 21.265], [-0.006, 0.941, 21.265], [-2.08, 3.888, 21.231], [2.074, 3.881, 21.266]]}}, {"contact_face": "(110)", "contact_strains_percent": [-2.9, -3.6], "area_angstrom2": 49.2, "formula": "As24Au12Be59Ga12In10", "electron_barrier_eV": -0.13, "hole_barrier_eV": 0.65, "interface_energy_J_per_m2": 0.84, "rough_electron_barriers_at_the_semiconductors_upper_and_lower_faces_from_the_field_in_its_middle_eV": [0.2, -0.46], "k_mesh": [4, 4, 1], "largest_force_eV_per_angstrom": 0.08, "relaxation_settled": true, "thickest_mixed_layer_angstrom": 0.0, "contact_atoms": 71, "contact_atoms_over_3.6_angstrom_from_the_semiconductors": 53, "structure_from_the_learned_potential": {"lattice_angstrom": [[4.154, 5.92, 0.0], [-4.154, 5.92, 0.0], [-0.018, 5.697, 37.456]], "species": ["Be", "Be", "Be", "Be", "Be", "Be", "Be", "Be", "Be", "Be", "Au", "Au", "Be", "Be", "Be", "Be", "Au", "Au", "Be", "Be", "Be", "Be", "Be", "Be", "As", "As", "Ga", "Ga", "As", "As", "In", "In", "Ga", "Ga", "As", "As", "As", "In", "As", "In", "Ga", "As", "Ga", "As", "As", "In", "As", "In", "Ga", "As", "Ga", "As", "As", "In", "As", "In", "Ga", "As", "Ga", "As", "As", "As", "In", "In", "Ga", "Ga", "As", "As", "As", "As", "Be", "Be", "Be", "Be", "Be", "Be", "Be", "Be", "Be", "Au", "Au", "Be", "Be", "Be", "Be", "Au", "Au", "Be", "Be", "Be", "Be", "Be", "Be", "Be", "Be", "Be", "Be", "Be", "Be", "Be", "Be", "Au", "Au", "Be", "Be", "Be", "Be", "Be", "Be", "Be", "Be", "Be", "Be", "Au", "Au", "Be", "Be"], "cartesian_positions_angstrom": [[0.012, 2.08, -16.727], [0.01, 8.0, -16.727], [-2.067, 5.047, -16.706], [2.088, 5.047, -16.705], [0.014, 11.742, -15.626], [0.014, 5.822, -15.625], [1.05, 9.495, -15.628], [-1.03, 9.496, -15.63], [-1.03, 3.576, -15.63], [1.05, 3.575, -15.628], [2.088, 7.253, -15.632], [-2.066, 7.253, -15.632], [0.01, 2.132, -14.484], [0.01, 8.052, -14.484], [-2.065, 5.019, -14.489], [2.089, 5.019, -14.488], [0.011, 10.259, -13.551], [0.011, 4.339, -13.551], [-2.067, 8.714, -13.46], [2.087, 8.714, -13.46], [1.04, 6.562, -13.422], [-3.114, 6.562, -13.422], [-1.023, 6.562, -13.418], [3.131, 6.562, -13.418], [-2.068, 7.301, -11.519], [2.086, 7.301, -11.519], [0.009, 11.7, -11.367], [0.009, 5.78, -11.367], [0.009, 10.468, -9.293], [0.008, 4.548, -9.293], [2.084, 8.906, -9.371], [-2.07, 8.906, -9.37], [0.003, 5.933, -7.225], [0.003, 11.853, -7.225], [2.081, 7.286, -7.31], [-2.073, 7.286, -7.31], [0.0, 10.478, -5.193], [-2.077, 8.88, -5.193], [0.0, 4.557, -5.193], [-2.077, 2.96, -5.193], [-4.154, 5.92, -3.116], [-2.077, 7.283, -3.116], [0.0, 5.92, -3.116], [2.077, 7.283, -3.116], [0.0, 10.478, -1.038], [-2.077, 8.88, -1.038], [0.0, 4.557, -1.038], [-2.077, 2.96, -1.038], [-4.154, 5.92, 1.038], [-2.077, 7.283, 1.038], [0.0, 5.92, 1.038], [2.077, 7.283, 1.038], [0.0, 10.478, 3.116], [-2.077, 8.88, 3.116], [0.0, 4.557, 3.116], [-2.077, 2.96, 3.116], [-4.154, 5.92, 5.193], [-2.077, 7.283, 5.193], [0.0, 5.92, 5.193], [2.077, 7.283, 5.193], [-0.025, 10.429, 7.212], [0.02, 4.51, 7.213], [2.075, 8.864, 7.293], [-2.081, 8.764, 7.42], [0.088, 11.945, 9.109], [-0.095, 6.029, 9.111], [2.074, 7.266, 9.413], [-2.082, 7.36, 9.719], [-0.073, 4.264, 11.122], [0.061, 10.187, 11.123], [2.082, 8.596, 11.144], [2.072, 4.996, 11.987], [-2.082, 5.024, 12.033], [1.04, 3.332, 12.93], [-1.054, 9.252, 12.931], [1.044, 9.278, 13.029], [-1.057, 3.36, 13.035], [0.019, 11.527, 13.106], [-0.023, 5.605, 13.107], [2.074, 7.088, 13.167], [-2.08, 7.096, 13.243], [2.071, 4.843, 14.125], [0.001, 1.856, 14.133], [-0.008, 7.776, 14.134], [-2.084, 4.842, 14.192], [-0.016, 9.976, 15.231], [0.005, 4.056, 15.231], [3.114, 6.309, 15.279], [1.029, 6.31, 15.279], [-1.032, 6.306, 15.299], [-3.134, 6.306, 15.299], [2.075, 8.523, 15.291], [-2.079, 8.528, 15.317], [-0.007, 1.862, 16.353], [-0.005, 7.782, 16.353], [2.071, 4.804, 16.352], [-2.083, 4.811, 16.369], [-0.006, 11.484, 17.42], [0.003, 5.564, 17.42], [-1.047, 9.267, 17.447], [-1.047, 3.347, 17.448], [-2.083, 7.022, 17.474], [2.072, 7.02, 17.465], [1.033, 3.347, 17.449], [1.033, 9.267, 17.45], [2.071, 4.82, 18.537], [-2.083, 4.818, 18.54], [-0.008, 1.862, 18.557], [-0.005, 7.782, 18.557], [-2.08, 8.525, 19.666], [2.075, 8.524, 19.666], [-3.125, 6.308, 19.647], [1.029, 6.308, 19.645], [-0.007, 9.982, 19.626], [-0.006, 4.062, 19.626], [3.11, 6.309, 19.648], [-1.044, 6.309, 19.649]]}, "structure_relaxed_in_r2scan": {"lattice_angstrom": [[4.154, 5.92, 0.0], [-4.154, 5.92, 0.0], [-0.016, 5.703, 37.412]], "species": ["Be", "Be", "Be", "Be", "Be", "Be", "Be", "Be", "Be", "Be", "Au", "Au", "Be", "Be", "Be", "Be", "Au", "Au", "Be", "Be", "Be", "Be", "Be", "Be", "As", "As", "Ga", "Ga", "As", "As", "In", "In", "Ga", "Ga", "As", "As", "As", "In", "As", "In", "Ga", "As", "Ga", "As", "As", "In", "As", "In", "Ga", "As", "Ga", "As", "As", "In", "As", "In", "Ga", "As", "Ga", "As", "As", "As", "In", "In", "Ga", "Ga", "As", "As", "As", "As", "Be", "Be", "Be", "Be", "Be", "Be", "Be", "Be", "Be", "Au", "Au", "Be", "Be", "Be", "Be", "Au", "Au", "Be", "Be", "Be", "Be", "Be", "Be", "Be", "Be", "Be", "Be", "Be", "Be", "Be", "Be", "Au", "Au", "Be", "Be", "Be", "Be", "Be", "Be", "Be", "Be", "Be", "Be", "Au", "Au", "Be", "Be"], "cartesian_positions_angstrom": [[0.01, 2.073, -16.676], [0.008, 7.993, -16.676], [-2.068, 5.048, -16.684], [2.086, 5.046, -16.686], [0.01, 11.691, -15.646], [0.007, 5.77, -15.646], [1.044, 9.506, -15.578], [-1.026, 9.507, -15.578], [-1.026, 3.586, -15.578], [1.043, 3.587, -15.578], [2.086, 7.272, -15.604], [-2.068, 7.275, -15.602], [0.009, 2.186, -14.412], [0.009, 8.106, -14.412], [-2.068, 5.016, -14.473], [2.086, 5.015, -14.474], [0.009, 10.299, -13.544], [0.009, 4.378, -13.543], [-2.068, 8.802, -13.48], [2.086, 8.8, -13.479], [1.034, 6.581, -13.444], [-3.119, 6.584, -13.445], [-1.018, 6.584, -13.445], [3.137, 6.581, -13.444], [-2.069, 7.242, -11.484], [2.085, 7.247, -11.486], [0.008, 11.674, -11.376], [0.007, 5.754, -11.376], [0.005, 10.458, -9.282], [0.007, 4.537, -9.282], [2.083, 8.891, -9.401], [-2.071, 8.89, -9.402], [0.003, 5.927, -7.238], [0.003, 11.847, -7.238], [2.08, 7.291, -7.309], [-2.074, 7.291, -7.31], [0.0, 10.478, -5.193], [-2.077, 8.88, -5.193], [0.0, 4.557, -5.193], [-2.077, 2.96, -5.193], [-4.154, 5.92, -3.116], [-2.077, 7.283, -3.116], [0.0, 5.92, -3.116], [2.077, 7.283, -3.116], [0.0, 10.478, -1.038], [-2.077, 8.88, -1.038], [0.0, 4.557, -1.038], [-2.077, 2.96, -1.038], [-4.154, 5.92, 1.038], [-2.077, 7.283, 1.038], [0.0, 5.92, 1.038], [2.077, 7.283, 1.038], [0.0, 10.478, 3.116], [-2.077, 8.88, 3.116], [0.0, 4.557, 3.116], [-2.077, 2.96, 3.116], [-4.154, 5.92, 5.193], [-2.077, 7.283, 5.193], [0.0, 5.92, 5.193], [2.077, 7.283, 5.193], [-0.03, 10.444, 7.214], [0.026, 4.525, 7.215], [2.075, 8.882, 7.288], [-2.08, 8.772, 7.407], [0.086, 11.986, 9.138], [-0.095, 6.066, 9.138], [2.073, 7.306, 9.39], [-2.081, 7.422, 9.677], [-0.067, 4.253, 11.131], [0.052, 10.174, 11.132], [2.074, 8.529, 11.217], [2.07, 5.026, 12.019], [-2.085, 5.025, 12.063], [1.053, 3.334, 12.936], [-1.068, 9.255, 12.937], [1.051, 9.286, 13.044], [-1.066, 3.367, 13.047], [0.015, 11.585, 13.12], [-0.029, 5.664, 13.12], [2.07, 7.097, 13.181], [-2.084, 7.101, 13.258], [2.069, 4.878, 14.115], [0.007, 1.848, 14.128], [-0.021, 7.768, 14.129], [-2.085, 4.877, 14.174], [-0.024, 9.991, 15.232], [0.01, 4.07, 15.233], [3.109, 6.317, 15.266], [1.031, 6.317, 15.266], [-1.037, 6.303, 15.29], [-3.132, 6.304, 15.29], [2.069, 8.484, 15.297], [-2.084, 8.495, 15.314], [-0.004, 1.861, 16.353], [-0.01, 7.781, 16.353], [2.07, 4.799, 16.341], [-2.084, 4.802, 16.359], [-0.006, 11.449, 17.4], [-0.009, 5.529, 17.4], [-1.044, 9.254, 17.427], [-1.042, 3.335, 17.424], [-2.084, 7.017, 17.486], [2.07, 7.013, 17.468], [1.029, 3.334, 17.428], [1.027, 9.254, 17.424], [2.07, 4.812, 18.532], [-2.084, 4.808, 18.536], [-0.009, 1.859, 18.552], [-0.006, 7.779, 18.552], [-2.085, 8.48, 19.65], [2.069, 8.474, 19.653], [-3.123, 6.295, 19.656], [1.032, 6.298, 19.653], [-0.008, 9.971, 19.615], [-0.006, 4.051, 19.615], [3.107, 6.298, 19.653], [-1.046, 6.295, 19.656]]}}], "notes_on_the_results": {"notes": ["in cells 2 and 3 the two interfaces together are rich in the semiconductor's anions, as the search could choose among a face's endings and add atoms; a real contact with fewer to draw on could have another barrier", "at electron barriers under 0.17 eV the Fermi level is inside r²SCAN's own conduction band, whose electrons may hold the barrier up", "the search could add or remove atoms at the chemical potentials given, as if from a reservoir, and the interface energy includes what that gained; had the two crystals been their only source, with pure elements left over or the alloy's proportions shifted, the same cells would give 1.01 J/m², or less if those elements reacted in turn", "the calculated gap is 0.2 to 0.4 eV narrower than the measured one"]}, "run_times": ["structure search with the learned potential PET-MAD, 4 runs (117 to 187 atoms): 651 to 1,019 s each on 16 vCPUs (AMD EPYC).", "r²SCAN relaxation in our DFT code, 3 runs (117 to 187 atoms): 94 to 173 s each on 16 vCPUs (Intel Xeon).", "r²SCAN single point in our DFT code (187 atoms): 895 s on 16 vCPUs (AMD EPYC).", "r²SCAN single point in our DFT code, 2 runs (117 atoms): 80 to 107 s each on 16 vCPUs (AMD EPYC, Intel Xeon)."]}